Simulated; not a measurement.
{"formula": "NaIO2F2", "space_group": "Cmcm", "property": "surface energy and band edges", "of": {"face": "(1 1 1)", "termination": "half a plane of NaF2, with O at 1.06 Å beneath it as cut"}, "method": {"name": "r²SCAN on a slab, with HSE06 for the band edges that are marked so", "program": "dft", "known_error": "In our tests on ten faces, ionisation energies were on average 0.4 eV off in HSE06 and 0.8 in r²SCAN, and up to 1.1 and 1.7 too low (MgO), and seven faces' affinities 0.3 and 0.4 eV off on average, and up to 0.9 and 1.2; the surface energy is untested."}, "notes": ["The cut leaves half of one plane on each side, and a face that ends in a whole plane can have very different values.", "The cut breaks 8.9 Na–F (2.35 Å) and 2.2 Na–O (2.31 Å) bonds per nm², for the two new faces together.", "The slab is bare and stoichiometric. A learned potential (PET-OMat) chose its cut and starting positions, from which r²SCAN relaxed it, with its middle held. A reconstruction may have been missed.", "The values leave out spin–orbit coupling.", "The remaining notes are on the crystal's structure and ground state.", "The gap of a halide in r²SCAN is typically 25 to 35% too narrow, by our tests."], "values": {"surface_energy_J_per_m2": 0.3, "ionisation_energy_eV": 7.54, "electron_affinity_eV": 2.56, "ionisation_energy_hse06_eV": 8.3, "electron_affinity_hse06_eV": 2.29, "gap_at_face_eV": 4.98, "tensile_surface_stress_averaged_over_directions_N_per_m": 0.0, "outer_atoms_move_out_from_slab_middle_A": {"Na": -0.7, "F": {"least": -0.17, "greatest": 0.32}}}, "structure": {"cell": {"a": 6.965, "b": 7.29, "c": 7.343}, "sites": [["Na", "4a", 0, 0, 0], ["I", "4c", 0, 0.464, 0.25], ["O", "8f", 0, 0.3112, 0.0606], ["F", "8g", 0.2073, 0.9642, 0.25]], "relaxed_in": "r²SCAN", "starting_structure": "a measured one from the Crystallography Open Database", "slab": {"atoms": 120, "thickness_A": 20.8, "surface_cell": {"a": 8.91, "b": 10.08, "gamma": 91.5}}}, "ground_state": {"method": "r²SCAN", "program": "dft", "energy_above_hull_meV_per_atom": 0, "magnetic_order": "none"}, "run_times": {"this_property": ["The learned potential PET-OMat, first guess at the structure, which DFT may not use (12 atoms): 11 s on 4 vCPUs (AMD EPYC).", "The learned potential PET-OMat, screening and relaxations of candidate slabs, 3 runs (at most 128 atoms): from 2.4 min (1 face) to 9.4 min (12 faces) on 16 vCPUs, summing to 15 min.", "r²SCAN relaxation in a fixed cell, 8 runs (cell with vacuum): from 17 s (36 atoms, 9 k-points, 5 steps) to 69 s (120 atoms, 4 k-points, 6 steps) on 16 vCPUs (AMD EPYC), summing to 4.8 min.", "r²SCAN single point, 7 runs: from 8 s (12 atoms, 63 k-points) to 27 s (36 atoms, 6 k-points, cell with vacuum) on 4 vCPUs (AMD EPYC), summing to 2.0 min.", "r²SCAN single point, 8 runs (cell with vacuum): from 8 s (36 atoms, 12 k-points) to 59 s (120 atoms, 6 k-points) on 16 vCPUs (AMD EPYC), summing to 3.2 min.", "r²SCAN single point with band energies, 4 runs (cell with vacuum): from 27 s (60 atoms, 9 k-points, bands at 16 k-points) to 2.8 min (120 atoms, 6 k-points, bands at 17 k-points) on 16 vCPUs (AMD EPYC), summing to 4.8 min.", "r²SCAN single point with band energies (12 atoms, 32 k-points, bands at 1 k-point): 6 s on 4 vCPUs (AMD EPYC).", "HSE06 single point with band energies (12 atoms, 32 k-points, bands at 3 k-points): 20 s on 16 vCPUs (AMD EPYC).", "HSE06 single point, 4 runs (cell with vacuum): from 31 s (36 atoms, 4 k-points) to 2.1 min (72 atoms, 4 k-points) on 16 vCPUs (AMD EPYC), summing to 4.0 min.", "Together these used 8.8 vCPU-hours.", "These runs were for 4 cuts of its faces together."]}}